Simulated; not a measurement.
{"formula": "Ca3Ni8Pt", "space_group": "R-3m", "property": "Bader charges", "method": {"name": "r²SCAN, with Bader's analysis of the density", "program": "our DFT code", "known_error": "In our tests on over 100 crystals, our DFT code's and VASP's mean charges of an element differed by 0.01 e in the median, and by about 0.3 e at most, in perchlorates, where our DFT code's match a calculation with all the electrons."}, "notes": ["Sites are numbered by element in the order of the structure's list, and are given only where an element's atoms differ by 0.05 e or more.", "A Bader charge is not an oxidation state: in a salt it's usually smaller, and in an alloy it also counts how the atoms share the space.", "Our own script averages the atoms' charges, and gives any maximum of the density on a bond between two like atoms of a non-metal or metalloid to those atoms.", "Electrons between the atoms, as in an electride, count as an atom's unless the density has a maximum there.", "The values leave out spin–orbit coupling.", "The remaining notes are on the crystal's structure and ground state.", "r²SCAN can give a metal moments that are too large, or that the real one lacks, and can choose the wrong order."], "caution": "The crystal's structure or ground state is in some doubt; see the notes after the results.", "values": {"mean_charges_e": {"Ca": 1.32, "Ni": -0.33, "Pt": -1.3}, "charges_of_unlike_sites_e": {"Ni1": -0.25, "Ni2": -0.36}, "mean_basin_volumes_Å3": {"Ca": 12.3, "Ni": 14.4, "Pt": 23.3}}, "structure": {"cell": {"a": 4.965, "c": 24.689}, "sites": [["Ca", "3a", 0, 0, 0], ["Ca", "6c", 0, 0, 0.1387], ["Ni", "6c", 0, 0, 0.3325], ["Ni", "18h", 0.1665, 0.8335, 0.2554], ["Pt", "3b", 0, 0, 0.5]], "relaxed_in": "r²SCAN", "starting_structure": "a calculated one from the Open Quantum Materials Database"}, "ground_state": {"method": "r²SCAN", "program": "our DFT code", "energy_above_hull_meV_per_atom": 0, "magnetic_order": "ferromagnetic", "kind_of_order_is_decided_in_this_method": false}, "notes_on_the_results": {"notes": ["The remaining notes are on the crystal's structure and ground state.", "The magnetic order is undecided, since the lowest states are too close to rank with confidence."]}, "run_times": {"this_property": ["Our DFT code, r²SCAN single point with Bader charges (12 atoms, 512 k-points, spin-polarised): 33 s on 16 vCPUs (AMD EPYC)."]}}